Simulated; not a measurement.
{"fragment": "CH2C(CH)CH2", "formula": "C4H5", "face": "NiAl(100)", "about": "Part of a network of reactions for the thermal atomic layer deposition of NiAl on itself. The slab was cut from the crystal at rev-vdW-DF2's lattice (a = 2.881 Å), and is 8.6 Å thick, with its lowest 57% of atoms held and Al outermost. In rev-vdW-DF2 its surface energy is 26% above that of the lowest face that was tried, (110), at chemical potentials midway between those of the film's equilibria with its two neighbouring solids. In rev-vdW-DF2's tests of this slab with Cl, CO and an adatom, a finer k-mesh than the energies' moved an energy of adsorption by up to 0.02 eV (1.4%), a wider cell (where the site was the same) by 0.007 eV (0.4%), and more held layers by 0.03 eV (1.9%), where the percentages are of those energies' mean size.", "method": "Plane-wave PAW DFT. rev-vdW-DF2 made the structures and vibrations, from starts that learned potentials proposed, and r²SCAN+rVV10, optB88-vdW and RPBE are single points on those structures. optB88-vdW is close kin to rev-vdW-DF2, so their agreement shows little, and RPBE has no dispersion, so it binds large fragments too weakly. A star marks what is adsorbed. Each fragment is alone in its cell on a clean face, where a film that grows is crowded and rough. Energies are electronic, with no zero-point energy unless they say so. The slab is Al48Ni36, with its lowest 48 atoms held, in a cell of 1.00 nm² by 25 Å, with a dipole correction. Its k-mesh is 2×2 shifted for structures and 3×3 shifted for energies, which are extrapolated from a Gaussian smearing of 0.2 eV. Each energy had a search for lower electronic states. rev-vdW-DF2's also tested for a magnet, and the other methods have spin only where it found one. Free molecules and solids were relaxed in rev-vdW-DF2 too, in cells and meshes of their own, and each method has one cutoff for them and the slab. Atoms count as bonded within 1.22 times the sum of their covalent radii plus 0.1 Å, and hollows of different stacking aren't told apart. Wavenumbers are with the slab held still, so by the reduced mass the stretch of a bond to one of its atoms is too low, by up to about half where that atom is much the lighter.", "search": "The learned potential PET-MAD relaxed 112 starts, which were made by docking it at random sites. It then tried 64 changes to the lowest. Another learned potential relaxed 144 more starts. DFT relaxed 2 of the proposed structures.", "known_errors": ["Against 9 binding energies of H, O and small molecules on Ru, Rh and Ir, derived from measurements, the mean absolute error was 0.33 eV (29% of the mean size) in rev-vdW-DF2, 0.49 (43%) in r²SCAN+rVV10, 0.33 (29%) in optB88-vdW and 0.29 (25%) in RPBE. In rev-vdW-DF2, all of them were too strong. RPBE's error is mostly that of NH₃ and two alkanes, which it binds too weakly or not at all. In rev-vdW-DF2, 7 differences between them of over 0.2 eV (0.61 on average) were 25% off, and 100% had the right sign. So rev-vdW-DF2 missed our pass mark (0.2 eV and 25%, with differences under 50% off and 85% right in sign). Trends between faces are barely tested. No measured case had a halogen, a precursor or a large ligand, or was on Mo or a compound.", "A random 75 early fragments were searched again, about three times as hard and from another seed. In rev-vdW-DF2 that found a state over 0.1 eV lower (3% of a mean formation energy) in 6 of them, by at most 0.8 eV. The larger ones among them had had about 50 to 65 starts on PET-MAD, where later ones have 112."], "first_starts_that_became_something_else_on_PET-MAD": {"cyclo[C(CH2)CH2CH]*": 7, "cyclo[C(CH)CH2CH2]*": 2}, "formation_energy_eV": {"reaction": "4 CH4(g) → CH2C(CH)CH2* + 5.5 H2(g)", "rev-vdW-DF2": 2.09, "r²SCAN+rVV10": 2.42, "optB88-vdW": 1.98, "RPBE": 3.39, "range": "1.41 eV, 57% of their mean size (0.44 eV without RPBE)", "signs": "agree"}, "in_rev-vdW-DF2": {"bonded": "C to 2 Al; C to 1 Al (×2)", "bonds_to_the_slab_Å": {"C1–Al(s)": [2.04, 2.04], "C4–Al(s)": [2.12], "C7–Al(s)": [2.12]}, "own_bonds_Å": {"C1–H2": 1.1, "C1–C3": 1.49, "C3–C4": 1.43, "C4–H5": 1.1, "C4–H6": 1.1, "C3–C7": 1.43, "C7–H8": 1.1, "C7–H9": 1.1}, "bader_charge_e": -2.17, "bader_charges_e": {"C1": -1.24, "H2": 0.04, "C3": -0.01, "C4": -0.52, "H5": 0.02, "H6": 0.01, "C7": -0.52, "H8": 0.02, "H9": 0.02}, "work_function_eV": {"clean": 4.22, "with_it": 3.99}, "largest_move_of_a_slab_atom_Å": 0.16, "poses_and_their_eV_above_it_on_the_structures_mesh": [["C to 2 Al; C to 1 Al (×2)", 0.0], ["C to 2 Al; C to 1 Al (×3)", 0.96]], "structure_Å": "C1 0.00 0.00 1.55; H2 -0.61 0.40 2.38; C3 1.17 -0.78 2.03; C4 2.45 -0.15 2.12; H5 2.43 0.93 2.32; H6 3.24 -0.69 2.66; C7 1.08 -2.21 2.12; H8 0.08 -2.60 2.32; H9 1.88 -2.72 2.66; Al(s) 0.43 1.35 0.07; Al(s) -1.08 -0.91 0.07; Al(s) 2.92 -0.19 0.05; Al(s) 1.30 -2.63 0.05"}, "run_times": ["a search for a fragment's poses with the learned potential PET-MAD (93 atoms): 624 s on 16 vCPUs (Intel Xeon).", "relaxations with a learned potential, and not DFT (93 atoms): 14 s on one shared H100.", "rev-vdW-DF2 relaxation of a slab, 3 runs (84 to 93 atoms): 52 to 60 s each on 16 vCPUs (AMD EPYC, Intel Xeon).", "rev-vdW-DF2 single point on a slab, with a search for lower electronic states, 3 runs (84 to 93 atoms): 25 to 516 s each on 16 vCPUs (AMD EPYC, Intel Xeon).", "r²SCAN+rVV10 single point on a slab, with a search for lower electronic states, 2 runs (84 to 93 atoms): 214 to 413 s each on 16 vCPUs (Intel Xeon).", "optB88-vdW single point on a slab, with a search for lower electronic states, 2 runs (84 to 93 atoms): 37 to 40 s each on 16 vCPUs (AMD EPYC).", "RPBE single point on a slab, with a search for lower electronic states, 2 runs (84 to 93 atoms): 58 to 66 s each on 16 vCPUs (Intel Xeon).", "rev-vdW-DF2 force constants of an adsorbate by finite differences in the DFT code, 2 runs (93 atoms): 237 to 452 s each on 16 vCPUs (AMD EPYC)."]}